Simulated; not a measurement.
{"formula": "TiAl28", "space_group": "I-43m", "property": "plasma frequency and Fermi velocity", "method": {"name": "r²SCAN", "program": "The DFT code and BoltzTraP2 26.3.1", "known_error": "In our tests on 28 metals, its plasma frequencies missed the measured ones by 13% in the median and were mostly too high, most of all in the magnets Fe and FeSn, at 1.7 and 2.6 times the measured."}, "notes": ["BoltzTraP2 interpolated the bands from 2168 irreducible k-points. The sums over the Fermi surface are at 300 K, without spin–orbit coupling. The plasma frequency is Drude's, unscreened. All electrons are taken to have one mean free path λ, which isn't calculated. Correlations that make electrons heavier are left out."], "values": {"plasma_frequency_eV": 4.9, "rms_fermi_velocity_1e5_m_per_s": 5.56, "resistivity_times_mean_free_path_1e-16_ohm_m2": 12.6}, "structure": {"cell": {"a": 9.804}, "sites": [["Ti", "2a", 0, 0, 0], ["Al", "8c", 0.1718, 0.1718, 0.1718], ["Al", "24g", 0.0931, 0.0931, 0.7165], ["Al", "24g", 0.1389, 0.1389, 0.4514]], "relaxed_in": "r²SCAN", "starting_structure": "a calculated one from the Open Quantum Materials Database"}, "ground_state": {"method": "r²SCAN", "program": "dft", "energy_above_hull_meV_per_atom": 90, "magnetic_order": "none"}, "notes_on_the_results": {"notes": ["On their own k-mesh, these sums have 0.48 states per eV and atom at the Fermi level."]}, "run_times": {"this_property": ["r²SCAN single point with band energies, 14 runs (29 atoms, 5×5×5 k-mesh): from 4 s (bands at 16 k-points) to 2.1 min (bands at 320 k-points) on 16 vCPUs, summing to 12 min.", "BoltzTraP2, band interpolation and Boltzmann transport, 7 runs (29 atoms): from 7 s (10 bands, 16 irreducible k-points) to 72 s (11 bands, 2,168 irreducible k-points) on 4 vCPUs (Intel Xeon), summing to 2.1 min.", "Together these used 3.3 vCPU-hours."]}}